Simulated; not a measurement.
{"formula": "Ti5PdZn4", "space_group": "Pmmm", "property": "Bader charges", "method": {"name": "r²SCAN, with Bader's analysis of the density", "program": "our DFT code", "known_error": "In our tests on over 100 crystals, our DFT code's and VASP's mean charges of an element differed by 0.01 e in the median, and by about 0.3 e at most, in perchlorates, where our DFT code's match a calculation with all the electrons."}, "notes": ["Sites are numbered by element in the order of the structure's list, and are given only where an element's atoms differ by 0.05 e or more.", "A Bader charge is not an oxidation state: in a salt it's usually smaller, and in an alloy it also counts how the atoms share the space.", "Our own script averages the atoms' charges, and gives any maximum of the density on a bond between two like atoms of a non-metal or metalloid to those atoms.", "Electrons between the atoms, as in an electride, count as an atom's unless the density has a maximum there.", "The remaining notes are on the crystal's structure and ground state.", "r²SCAN can give a metal moments that are too large, or that the real one lacks, and can choose the wrong order."], "caution": "The crystal's structure or ground state is in some doubt; see the notes after the results.", "structure": {"cell": {"a": 2.811, "b": 3.889, "c": 14.074}, "sites": [["Ti", "1a", 0, 0, 0], ["Ti", "2q", 0, 0, 0.2005], ["Ti", "2q", 0, 0, 0.3992], ["Pd", "1h", 0.5, 0.5, 0.5], ["Zn", "2t", 0.5, 0.5, 0.0996], ["Zn", "2t", 0.5, 0.5, 0.2999]], "relaxed_in": "r²SCAN", "starting_structure": "a calculated one from the Alexandria database"}, "values": {"mean_charges_e": {"Ti": 1.05, "Pd": -1.42, "Zn": -0.96}, "charges_of_unlike_sites_e": {"Ti1": 1.0, "Ti2": 1.0, "Ti3": 1.13, "Zn1": -1.0, "Zn2": -0.93}, "mean_basin_volumes_Å3": {"Ti": 11.9, "Pd": 21.1, "Zn": 18.3}}, "ground_state": {"method": "r²SCAN", "program": "our DFT code", "energy_above_hull_meV_per_atom": 16, "magnetic_order": "antiferromagnetic", "kind_of_order_is_decided_in_this_method": false}, "notes_on_the_results": {"notes": ["The remaining notes are on the crystal's structure and ground state.", "The crystal's relaxation began in space group P4/mmm with 10 atoms in the primitive cell, and didn't keep that symmetry.", "The magnetic order is undecided, since the lowest states are too close to rank with confidence.", "Against the structure on which the magnetic orders were first compared, the lowest one's relaxation strains the crystal by up to 18.8%."]}, "run_times": {"this_property": ["Our DFT code, r²SCAN single point with Bader charges (20 atoms, 288 k-points, spin-polarised): 59 s on 16 vCPUs (Intel Xeon)."]}}